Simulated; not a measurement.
{"formula": "AgTeO2F", "space_group": "P2_1/m", "property": "band gap under pressure", "method": {"name": "r²SCAN+rVV10, from cells of slightly less and more volume with the shape and atoms relaxed, at 0 K", "program": "dft", "known_error": "In our tests of r²SCAN on nine mostly stiff crystals without moments, the gap's dE/d ln V was on average 1.0 eV from the measured one and its dE/dP 7 meV per GPa, though a soft crystal's error per GPa can be many times that."}, "notes": ["The slopes leave out spin–orbit coupling, which can change them.", "The remaining notes are on the crystal's structure and ground state.", "r²SCAN+rVV10 puts Cu's and Ag's filled d levels too high, so such a compound's gap is typically 0.8 to 1.5 eV too narrow, and can close."], "caution": "Some of these results are doubtful; see the notes after them.", "values": {"gap_slope_with_pressure_meV_per_GPa": null, "gap_slope_with_log_volume_eV": null, "least_direct_gap_slope_with_log_volume_eV": null, "hydrostatic_bulk_modulus_GPa": 38.9}, "structure": {"cell": {"a": 5.474, "b": 4.066, "c": 7.017, "beta": 89.06}, "sites": [["Ag", "2e", 0.2242, 0.25, 0.118], ["Te", "2e", 0.2032, 0.25, 0.6109], ["O", "2e", 0.897, 0.25, 0.4299], ["O", "2e", 1.0034, 0.25, 0.8223], ["F", "2e", 0.4886, 0.25, 0.8188]], "relaxed_in": "r²SCAN+rVV10", "starting_structure": "a calculated one from the Alexandria database"}, "ground_state": {"method": "r²SCAN+rVV10", "program": "dft", "energy_above_hull_meV_per_atom": 134, "band_gap_eV": 1.79, "band_gap_with_spin_orbit_eV": 1.74, "magnetic_order": "none"}, "notes_on_the_results": {"notes": ["With 2% less and more volume (steps of 0.02 in ln V), and the shape and atoms relaxed, the pressure changes by +0.84 and −0.72 GPa, which is a bulk modulus of 38.9 GPa. Each 1% of volume changes a by 0.29%, b by 0.12% and c by 0.57%, and the angles too.", "The r²SCAN+rVV10 gap changes by −61 meV when squeezed and by +69 meV when stretched. Those make no single slope. The squeezed side alone gives a dE/d ln V of 3.05 eV and the stretched side 3.46, and neither counts as a result.", "The least direct gap changes by −60 meV when squeezed and by +69 meV when stretched. Those make no single slope. The squeezed side alone gives a dE/d ln V of 3.02 eV and the stretched side 3.43, and neither counts as a result.", "A small strain leads to a lower energy, so the structure may be unstable, and these results are for it with its symmetry kept.", "The remaining notes are on the crystal's structure and ground state.", "The crystal's strongest bonds, judged by their lengths, formed layers before its relaxation, and now form a three-dimensional network."]}, "run_times": {"this_property": ["r²SCAN+rVV10 relaxation in a fixed cell, 9 runs (10 atoms, 240 k-points): from 7 s (1 step) to 27 s (8 steps) on 16 vCPUs (Intel Xeon), summing to 2.5 min.", "r²SCAN+rVV10 single point with band energies, 3 runs (10 atoms): from 16 s to 17 s (both of those: 72 k-points, bands at 72 k-points) on 4 vCPUs (Intel Xeon), summing to 49 s.", "Together these used 43 vCPU-minutes."]}}